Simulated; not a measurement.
{"formula": "SnV3O8", "space_group": "Cm", "property": "electronic permittivity and Born charges", "method": {"name": "HSE06 perturbation theory, with the ions held, on the structure from r²SCAN+U (U = 1 eV on V), in its magnetic order", "program": "dft", "known_error": "In our tests of HSE06 on 15 magnetic insulators, beside four in which it gave no value or didn't finish, the electronic permittivity was typically 6% from the measured one, and no crystal's mean error was much over 10%, except in two compounds of Eu, whose values were 20 and 51% too high."}, "notes": ["The indices and the reflectance, at normal incidence, hold well below the gap and above the vibrations, and the polarisability is by Clausius and Mossotti's relation. A single permittivity is a mean over directions, and the single index and the reflectance follow from the mean electronic permittivity. The principal indices are listed lowest first, and the birefringence is their spread.", "Tensors have x along a and y in the plane of a and b, and a Born tensor is that of the atom at its site's listed position, with a row for each direction of the field. An element's sites are numbered in the structure's order.", "The structure's stability wasn't tested in HSE06.", "The values leave out spin–orbit coupling.", "The remaining notes are on the crystal's structure and ground state.", "Another structure of this formula, one from Alexandria in space group P2, lies 34 meV per atom below the crystal.", "r²SCAN+U can choose the wrong magnetic order, or give one to a crystal that really has none.", "A U can give moments to a compound with one d electron that really has none, as it does the metal SrVO₃, and VO₂, whose ions really pair."], "caution": "Some of these results are doubtful; see the notes after them.", "values": {"electronic_permittivity": 5.29, "refractive_index": 2.3, "principal_refractive_indices": [2.136, 2.311, 2.443], "birefringence": 0.307, "reflectance_below_the_gap": 0.155, "electronic_polarisability_Å3_per_formula_unit": 20.5, "electronic_permittivity_tensor": [[4.65, 0, 0.35], [0, 5.34, 0], [0.35, 0, 5.87]], "born_charges_e": [{"site": "Sn", "mean": 4.87, "tensor": [[4.84, 0, -0.55], [0, 4.11, 0], [0.35, 0, 5.66]]}, {"site": "V1", "mean": 4.51, "tensor": [[3.39, 0, 0.45], [0, 5.56, 0], [-0.94, 0, 4.58]]}, {"site": "V2", "mean": 5.17, "tensor": [[4.29, 0, 0.53], [0, 6.96, 0], [-0.13, 0, 4.27]]}, {"site": "V3", "mean": 4.08, "tensor": [[4.06, 0, 0.19], [0, 3.62, 0], [0.71, 0, 4.55]]}, {"site": "O1", "mean": -2.62, "tensor": [[-0.99, 0, 0], [0, -1.14, 0], [0.19, 0, -5.74]]}, {"site": "O2", "mean": -2.3, "tensor": [[-3.86, 0, -0.24], [0, -1.23, 0], [0.63, 0, -1.8]]}, {"site": "O3", "mean": -1.66, "tensor": [[-2.77, 0, 0.13], [0, -0.92, 0], [0.64, 0, -1.3]]}, {"site": "O4", "mean": -2.39, "tensor": [[-0.77, 0, -0.68], [0, -0.88, 0], [-0.4, 0, -5.52]]}, {"site": "O5", "mean": -2.36, "tensor": [[-2.46, 0, 0.15], [0, -2.83, 0], [-0.25, 0, -1.79]]}, {"site": "O6", "mean": -2.27, "tensor": [[-2.06, 0, -0.15], [0, -4.32, 0], [-0.25, 0, -0.42]]}, {"site": "O7", "mean": -2.93, "tensor": [[-1.79, 0, -0.1], [0, -5.65, 0], [-0.55, 0, -1.34]]}, {"site": "O8", "mean": -2.1, "tensor": [[-1.87, 0, 0.28], [0, -3.29, 0], [0.01, 0, -1.15]]}]}, "structure": {"cell": {"a": 12.307, "b": 3.791, "c": 6.545, "beta": 106.84}, "sites": [["Sn", "2a", 0, 0, 0], ["V", "2a", 0.0944, 0, 0.5821], ["V", "2a", 0.2945, 0, 0.9744], ["V", "2a", 0.3952, 0, 0.563], ["O", "2a", 0.0702, 0, 0.3142], ["O", "2a", 0.1415, 0, 0.9175], ["O", "2a", 0.2566, 0, 0.6703], ["O", "2a", 0.337, 0, 0.3041], ["O", "2a", 0.4577, 0, 0.9442], ["O", "2a", 0.5587, 0, 0.5998], ["O", "2a", 0.8306, 0, 0.0026], ["O", "2a", 0.938, 0, 0.6419]], "relaxed_in": "r²SCAN+U (U = 1 eV on V)", "starting_structure": "a calculated one from the Alexandria database"}, "ground_state": {"method": "r²SCAN+U", "program": "dft", "energy_above_hull_meV_per_atom": 75, "magnetic_order": "ferromagnetic"}, "notes_on_the_results": {"notes": ["For one entry of the Born tensor of the site V2, r²SCAN+U gives 2.21 e and HSE06 gives 4.27 e. So large a difference is rare in our runs, and either calculation's Born charges may be far off, as may any figure that rests on them.", "Where the gap without exact exchange is narrow or closed, as it is here, HSE06's electronic permittivity can be far off."]}, "run_times": {"this_property": ["HSE06 single point (12 atoms, 72 k-points, spin-polarised): 5.4 min on 16 vCPUs (AMD EPYC).", "HSE06 DFPT permittivity and Born charges with their ground state (12 atoms, 72 k-points, spin-polarised): 45 min on 32 vCPUs (AMD EPYC).", "Together these used 26 vCPU-hours."]}}